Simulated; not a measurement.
{"formula": "NiRhIr6", "space_group": "P4/mmm", "property": "Mössbauer parameters", "of": {"nucleus": "193Ir"}, "method": {"name": "r²SCAN", "program": "dft", "known_error": "These runs use the DFT code's usual PAW data, as the ground state did."}, "notes": ["The hyperfine field rests on the calculated magnetic order, leaves out its orbital and dipolar parts, which can be as large, and isn't given as a value. It has hardly been tested at this nucleus, and may be several times off.", "Spin–orbit coupling is left out, which can move the gradients at and beside Ir. In our tests it moved some heavy elements' by next to nothing, and Bi's in Bi₂Se₃ by over half.", "The gradients are those of the magnetic state, whose order, uneven filling of the orbitals or slight distortion can give a site a gradient or an asymmetry that the structure's symmetry forbids.", "The line was fitted to shifts from −2.26 to +0.26 mm/s, so one outside that range may be further off.", "The remaining notes are on the crystal's structure and ground state.", "r²SCAN can give a metal moments that are too large, or that the real one lacks, and can choose the wrong order."], "caution": "Some of these results are doubtful; see the notes after them.", "structure": {"cell": {"a": 3.814, "c": 7.587}, "sites": [["Ni", "1a", 0, 0, 0], ["Rh", "1b", 0, 0, 0.5], ["Ir", "1c", 0.5, 0.5, 0], ["Ir", "1d", 0.5, 0.5, 0.5], ["Ir", "4i", 0, 0.5, 0.2477]], "relaxed_in": "r²SCAN", "starting_structure": "a calculated one from the Alexandria database"}, "values": {"sites": {"Ir1": {"isomer_shift_mm_per_s": 0.31, "quadrupole_splitting_mm_per_s": -1.04, "Vzz_1e21_V_per_m2": -6.73, "asymmetry": 0, "Vzz_axis": "along c", "contact_hyperfine_field_T": null}, "Ir2": {"isomer_shift_mm_per_s": 0.29, "quadrupole_splitting_mm_per_s": -0.2, "Vzz_1e21_V_per_m2": -1.28, "asymmetry": 0, "Vzz_axis": "along c", "contact_hyperfine_field_T": null}, "Ir3": {"isomer_shift_mm_per_s": 0.27, "quadrupole_splitting_mm_per_s": -0.71, "Vzz_1e21_V_per_m2": -4.59, "asymmetry": 0.09, "Vzz_axis": "at right angles to c", "contact_hyperfine_field_T": null}}, "mean_isomer_shift_mm_per_s": 0.28}, "ground_state": {"method": "r²SCAN", "program": "dft", "energy_above_hull_meV_per_atom": 50, "magnetic_order": "antiferromagnetic"}, "notes_on_the_results": {"notes": ["The parameters are for atoms at rest. Velocities are for the γ ray of 73 keV. The splitting has the sign of eQVzz, for the ground level's tabulated quadrupole moment Q of +751 mb (Stone, IAEA, INDC(NDS)-0833, 2021). A site's number counts its element's sites in the structure's order.", "At Ir1, a coarser mesh of k-points changes the quadrupole splitting by 0.06 mm/s.", "At Ir1 the calculation gives a contact hyperfine field of size 10.6 T.", "At Ir2, a coarser mesh of k-points changes the quadrupole splitting by 0.02 mm/s.", "At Ir2 the calculation gives a contact hyperfine field of zero.", "At Ir3, a coarser mesh of k-points changes the quadrupole splitting by 0.04 mm/s.", "At Ir3 the calculation gives a contact hyperfine field of size 12.6 T.", "By Löwdin's projections in the DFT code, Ir1's d orbitals hold 7.89 electrons, and dxy + dx²−y² − (dxz + dyz)/2 − dz² is +0.07, with z along the axis of Vzz; Ir2's d orbitals hold 7.88 electrons, and dxy + dx²−y² − (dxz + dyz)/2 − dz² is +0.03, with z along the axis of Vzz; Ir3's d orbitals hold 7.88 electrons, and dxy + dx²−y² − (dxz + dyz)/2 − dz² is +0.05, with z along the axis of Vzz. These counts move charge from anions to cations, so they compare only between sites with like neighbours, and to about 0.03 electron. A positive imbalance makes Vzz more positive, but uneven p orbitals, which aren't counted, often outweigh it.", "The isomer shift is against Ir metal, from the density at the nucleus by a straight line that is fitted to the measured shifts of 7 sites. So few sites make the known error itself unsure, and five of them are complex ions, which we calculated in salts of our own choice."]}, "run_times": {"this_property": ["r²SCAN single point with electric field gradients (16 atoms, 864 k-points, spin-polarised): 2.5 min on 16 vCPUs (Intel Xeon).", "r²SCAN single point with electric field gradients on a coarser k-mesh as a check (16 atoms, 392 k-points, spin-polarised): 2.0 min on 4 vCPUs (Intel Xeon).", "r²SCAN single point (16 atoms, 392 k-points, spin-polarised): 46 s on 16 vCPUs (AMD EPYC).", "Together these used 61 vCPU-minutes."]}}